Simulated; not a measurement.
{"formula": "ScTa4S8", "space_group": "P6_3/mmc", "property": "electric field gradients and quadrupole couplings", "method": {"name": "r²SCAN", "program": "dft", "known_error": "In our tests on 74 crystals, 83 quadrupole couplings of various elements lay typically 10% from the measured ones, and within 25% four times in five, though small ones can be far off."}, "notes": ["The gradients are for atoms at rest. Vzz is the tensor's principal value of largest size. A coupling is the size of eQVzz/h, for the isotope's tabulated quadrupole moment Q (Stone, IAEA, INDC(NDS)-0833, 2021). A site's number counts its element's sites in the structure's order.", "Spin–orbit coupling is left out, which can move the gradients at and beside Ta. In our tests it moved some heavy elements' by next to nothing, and Bi's in Bi₂Se₃ by over half."], "caution": "Some of these results are doubtful; see the notes after them.", "structure": {"cell": {"a": 6.668, "c": 12.943}, "sites": [["Sc", "2a", 0, 0, 0], ["Ta", "2b", 0, 0, 0.25], ["Ta", "6h", 0.4943, 0.9886, 0.25], ["S", "4f", "1/3", "2/3", 0.1273], ["S", "12k", 0.1681, 0.3362, 0.6297]], "relaxed_in": "r²SCAN", "starting_structure": "a guess, made by putting other elements into another crystal's structure, and relaxing or resizing it with learned potentials"}, "values": {"sites": {"Sc": {"Vzz_1e21_V_per_m2": -3.56, "asymmetry": 0.0, "Vzz_axis": "along c", "isotope": "45Sc", "quadrupole_coupling_size_MHz": 18.9, "highest_NQR_line_MHz": 4.06}, "Ta1": {"Vzz_1e21_V_per_m2": -11.3, "asymmetry": 0.0, "isotope": "181Ta", "quadrupole_coupling_size_MHz": 863, "highest_NQR_line_MHz": 185}, "Ta2": {"Vzz_1e21_V_per_m2": -9.0, "asymmetry": 0.23, "isotope": "181Ta", "quadrupole_coupling_size_MHz": 690, "highest_NQR_line_MHz": 147}, "S1": {"Vzz_1e21_V_per_m2": -2.72, "asymmetry": 0.0, "isotope": "33S", "quadrupole_coupling_size_MHz": 4.57, "highest_NQR_line_MHz": 2.28}, "S2": {"Vzz_1e21_V_per_m2": 1.48, "asymmetry": 0.87, "isotope": "33S", "quadrupole_coupling_size_MHz": 2.48, "highest_NQR_line_MHz": 1.39}}}, "ground_state": {"method": "r²SCAN", "program": "dft", "energy_above_hull_meV_per_atom": 0, "magnetic_order": "none"}, "notes_on_the_results": {"notes": ["At Ta1, Ta2, S1 and S2, a coarser mesh of k-points may change the gradient by up to a quarter, or by 0.04 × 10²¹ V/m² where it is small.", "Where the asymmetry is near 1, Vzz's sign and axis say little."]}, "run_times": {"this_property": ["r²SCAN single point with electric field gradients, 2 runs (26 atoms): 12 s (144 k-points) and 15 s (256 k-points) on 16 vCPUs (AMD EPYC)."]}}